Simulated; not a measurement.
{"formula": "WSe2", "space_group": "P6_3/mmc", "property": "relaxed structure and ground state", "method": {"name": "HSEsol", "program": "dft", "in_general": "The crystal is relaxed with density functional theory in a plane-wave PAW code, using HSEsol, a hybrid of PBEsol with a quarter of exact exchange at short range, with spin. DFT starts from a learned potential's guess (PET-MAD or PET-OMat) where that lies near the starting structure, and from the starting structure too where the guess goes far. A few collinear magnetic orders are tried wherever a moment survives, and the relaxation keeps the starting symmetry unless such an order lowers it. All this is at 0 K, for perfectly ordered crystals, without zero-point energy, spin–orbit coupling, a Hubbard U or long-range dispersion forces. Here r²SCAN relaxes each crystal first and searches its magnetic orders. HSEsol then relaxes it again on a coarser k-mesh, and its energy is corrected to the usual mesh by the change that r²SCAN shows between the two. In HSE06, where we tested it, that leaves an error of about 2 meV per atom in an insulator, and up to 20 in a metal. Where both functionals give a crystal no moments and a gap of over 0.15 eV, and r²SCAN shows that the coarser mesh displaces its structure, that is corrected in the same way.", "caveats": ["HSEsol keeps HSE06's screening length, which HSE06's authors chose partly by its agreement with 13 solids' measured band gaps, and this crystal may have been among them."]}, "values": {"volume_Å3_per_atom": 20.5, "density_g_per_cm3": 9.23, "formation_energy_eV_per_atom": -0.675, "band_gap_eV": 1.6, "least_direct_gap_eV": 2.09, "magnetic_order": "none"}, "structure": {"cell": {"a": 3.258, "c": 13.381}, "sites": [["W", "2c", "1/3", "2/3", 0.25], ["Se", "4f", "1/3", "2/3", 0.626]], "relaxed_in": "HSEsol", "starting_structure": "a measured one from the Crystallography Open Database", "before_relaxation": {"space_group": "P6_3/mmc", "cell": {"a": 3.282, "c": 12.96}, "sites": [["W", "2c", "1/3", "2/3", 0.25], ["Se", "4f", "1/3", "2/3", 0.6211]]}}, "measured": ["Measured at an unlisted temperature: a = 3.282 Å and c = 12.960 Å (Schutte et al., Journal of Solid State Chemistry, 1987; COD 9012193). The relaxed volume is 1.7% larger. In the measured cell, the relaxed fractional coordinates put every atom within 0.07 Å of its measured place."], "notes_on_the_results": {"notes": ["Relaxed WSe₂: space group P6_3/mmc, 6 atoms in the primitive cell, 20.50 Å³ per atom, 9.23 g/cm³", "Neighbours: W has 6 Se at 2.51 Å and 6 W at 3.26 Å [WSe₆ trigonal prism]. Se has 3 W at 2.51 Å.", "The strongest bonds, judged by their lengths, form layers, and the shortest contact between those is Se–Se at 3.86 Å.", "Formation energy: −0.675 eV per atom, from bcc W (space group Im-3m) and trigonal Se (space group P3_121).", "Magnetism: no moments.", "r²SCAN had relaxed the crystal to 21.76 Å³ per atom.", "Band gap (HSEsol): 1.60 eV, indirect, from Γ to a point near k = (0.18, 0.18, 0). The least direct gap is 2.09 eV, at K. On this structure r²SCAN's gap is 1.27 eV, and its least direct gap is 1.75 eV. Here k is in the reciprocal axes of the conventional cell."]}, "run_times": {"this_calculation": ["r²SCAN single point, 3 runs (6 atoms): from 4 s (72 k-points) to 11 s (98 k-points, spin-polarised) on 4 vCPUs (Intel Xeon), summing to 23 s.", "r²SCAN relaxation, 2 runs (6 atoms): 10 s (363 k-points, 4 steps) and 13 s (98 k-points, 7 steps) on 4 vCPUs (Intel Xeon).", "HSEsol relaxation (6 atoms, 72 k-points, 7 steps): 2.9 min on 16 vCPUs (Intel Xeon).", "r²SCAN single point with band energies, 3 runs (6 atoms, 98 k-points): from 8 s (bands at 14 k-points) to 15 s (bands at 67 k-points) on 4 vCPUs (Intel Xeon), summing to 34 s.", "HSEsol single point with band energies (6 atoms, 128 k-points, bands at 3 k-points): 29 s on 16 vCPUs (AMD EPYC).", "Together these used 59 vCPU-minutes."]}}